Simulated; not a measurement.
{"formula": "CaV0.75Fe0.25O3", "space_group": "Pnma", "property": "random alloy", "of": {"alloy": "CaV1-xFexO3", "x": 0.25}, "method": {"name": "r²SCAN+U (U = 2.5 eV on Fe and 1 eV on V) on a special quasirandom cell of 80 atoms, at 0 K and without the entropy of mixing; the gap is HSE06's without spin–orbit coupling, from that cell's highest filled level to its lowest empty one", "program": "The DFT code, and icet 4.0 for the arrangement", "known_error": "In our tests on 44 magnetic insulators of 3d metals, HSE06 missed the measured gap, mostly an edge of absorption, by 0.7 eV on average, and was usually too wide."}, "notes": ["The gap is that of one small arrangement, whose outermost levels may lie on a few atoms, so it can differ in a larger cell.", "In our tests two codes' mixing energies differed by up to 1.3 meV per atom, which here would be 0.03 eV in the interaction parameter.", "HSE06 can hold up the moments of an open d shell, and open a false gap in a compound that is really a metal, or make a real gap far too wide.", "r²SCAN+U can choose the wrong magnetic order for an end member, or give one to a crystal that really has none.", "The cell holds only 4 Fe atoms, so it is a rough stand-in for a random alloy.", "The distances are means over each shared site's 6 nearest atoms.", "The formation energy is relative to fcc Ca, Fe's fitted energy, V's fitted energy and O₂'s fitted energy."], "caution": "Some of these results are doubtful; see the notes after them.", "structure": {"cell": {"a": 5.378, "b": 7.601, "c": 5.327}, "sites": [["Ca", "4c", 0.0411, 0.25, 0.4939], [{"V": 0.75, "Fe": 0.25}, "4a", 0, 0, 0], ["O", "4c", 0.4826, 0.25, 0.5719], ["O", "8d", 0.2135, 0.5373, 0.7027]], "relaxed_in": "r²SCAN+U", "starting_structure": "one between the relaxed CaVO3 and CaFeO3, both begun in the structure of CaVO3, which is a calculated one from the Materials Project"}, "values": {"band_gap_eV": 1.96, "mixing_energy_meV_per_atom": -43.6, "interaction_parameter_eV_per_shared_site": -1.163, "formation_energy_eV_per_atom": -2.809, "net_spin_moment_μB_per_atom": null, "mean_sizes_of_spin_moments_in_atomic_spheres_μB": {"Fe": 3.89, "V": 0.5}, "density_g_per_cm3": 4.28, "volume_Å3_per_atom": 10.89, "volume_above_vegards_law_percent": 1.2, "mean_nearest_neighbour_distances_Å": {"V–O": 1.92, "Fe–O": 2.0}}, "ground_state": {"method": "r²SCAN+U", "program": "dft", "energy_above_hull_meV_per_atom": 42}, "notes_on_the_results": {"notes": ["Those differ slightly, which adds to the error of any difference between the runs, and can by itself fail a check.", "Among measured and predicted phases the hull is of Ca10V6O25 (P-6), Ca3Fe2V3O12 (I4_1/acd), CaVO3 (P2_1/c) and Fe, and lies 86 meV per atom below the end members in this structure, from which the mixing energy is taken.", "The cell's spins were started in the antiferromagnetic order that was found for CaVO3, with its ions' orbitals filled as in the end members. Another cell, which was started in CaFeO3's order, gave a mixing energy of −41.2 meV per atom, at x = 0.25. No other start was tried, so a lower state may exist, and a real alloy's spins may be disordered. The mixing energy is taken from each end member's own lowest state, which for CaFeO3 is ferromagnetic.", "The cell's net moment of 0.02 μB per atom doesn't count as a value, since it depends on how this one arrangement shares the atoms between the two directions of spin.", "A U can give moments to a compound with one d electron that really has none, as it does the metal SrVO₃, and VO₂, whose ions really pair. An end member here has similarly small moments, so the alloy's values may share that doubt.", "The structure is the supercell's average, in CaVO3's symmetry, and the atoms lie up to 0.18 Å from its sites. A learned potential took the relaxation's first steps, and DFT finished it.", "The lowest calculated mixture of competing phases rests on the fitted energy of Fe, with which that metal's compounds are usually off by 0.1 eV for each of its atoms, and seldom by over 0.3. Alloys and other metal-rich compounds of Fe are left out in r²SCAN+U, and one of them might lower the mixture."]}, "run_times": {"this_property": ["r²SCAN+U single point, 5 runs (20 atoms): from 13 s (150 k-points, light settings) to 21 s (36 k-points, spin-polarised) on 4 vCPUs (AMD EPYC), summing to 77 s.", "r²SCAN+U single point, 22 runs (spin-polarised): from 10 s (20 atoms, 192 k-points, light settings) to 60 s (40 atoms, 96 k-points, light settings) on 16 vCPUs, summing to 9.4 min.", "r²SCAN+U search for the lowest filling of the orbitals, 4 runs (20 atoms, 18 k-points, spin-polarised, light settings): 15 s to 5.1 min each on 4 vCPUs, summing to 6.0 min.", "r²SCAN+U relaxation, 2 runs (20 atoms, spin-polarised): 18 s (96 k-points, 10 steps) and 42 s (200 k-points, 8 steps) on 16 vCPUs (AMD EPYC).", "r²SCAN+U single point with band energies, 3 runs (20 atoms, 200 k-points, spin-polarised): from 16 s (bands at 10 k-points) to 32 s (bands at 181 k-points) on 16 vCPUs (AMD EPYC), summing to 73 s.", "The learned potential PET-OMat, first guess at the structure, which DFT may not use (20 atoms): 9 s on 4 vCPUs (AMD EPYC).", "r²SCAN+U single point, 14 runs (20 atoms): from 15 s (24 k-points, spin-polarised, light settings) to 46 s (54 k-points, spin-polarised) on 4 vCPUs (Intel Xeon), summing to 6.6 min.", "r²SCAN+U single point, 26 runs (spin-polarised): from 11 s (20 atoms, 150 k-points, light settings) to 17 min (80 atoms, 5×5×5 k-mesh) on 16 vCPUs, summing to 32 min.", "r²SCAN+U relaxation, 6 runs (spin-polarised): from 20 s (20 atoms, 96 k-points, 6 steps) to 20 min (80 atoms, 48 k-points, 7 steps) on 16 vCPUs, summing to 37 min.", "r²SCAN+U single point with band energies, 6 runs (spin-polarised): from 27 s (20 atoms, 400 k-points, bands at 205 k-points) to 23 min (80 atoms, 5×5×5 k-mesh, bands at 119 k-points) on 16 vCPUs, summing to 45 min.", "The learned potential PET-OMat, relaxations of the shaken end members, with the choice of their supercell (80 atoms): 39 s on 4 vCPUs (AMD EPYC).", "icet and the learned potential PET-OMat, search for a special quasirandom structure, and its relaxation to start DFT from (80 atoms): 55 s on 4 vCPUs (AMD EPYC).", "r²SCAN+U relaxation, unconverged, 3 runs (80 atoms, 48 k-points, spin-polarised, 6 steps): 16 to 28 min each on 16 vCPUs, summing to 70 min.", "r²SCAN+U relaxation, unconverged (80 atoms, 48 k-points, spin-polarised, 6 steps): 2.0 h on 16 vCPUs (Intel Xeon).", "r²SCAN+U single point (80 atoms, 5×5×5 k-mesh, spin-polarised): 25 min on 32 vCPUs (Intel Xeon).", "HSE06 single point with band energies (80 atoms, 8 k-points, bands at 3 k-points, spin-polarised): 1.8 h on 32 vCPUs (Intel Xeon).", "PBEsol+U single point, 2 runs (80 atoms, 4 k-points, spin-polarised): 23 to 38 s each on 16 vCPUs (Intel Xeon).", "PBEsol+U search for the lowest filling of the orbitals (80 atoms, 4 k-points, spin-polarised, light settings): 12 min on 16 vCPUs (Intel Xeon).", "HSE06 single point with band energies (80 atoms, 8 k-points, bands at 3 k-points, spin-polarised): 8.9 min on 32 vCPUs (Intel Xeon).", "Together these used 163 vCPU-hours.", "Its runs, timed or not, include those on its pure end members."]}}